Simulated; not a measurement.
{"formula": "Ru2As3P", "space_group": "Pm", "property": "Seebeck coefficient against doping and temperature", "of": {"carriers": "holes"}, "method": {"name": "Boltzmann equation at a constant relaxation time, on HSE06's bands with spin–orbit coupling, as our own script fitted them to its levels and r²SCAN's", "program": "The DFT code and BoltzTraP2 26.3.1", "known_error": "In our tests on 16 doped crystals with gaps under 1 eV in r²SCAN, it missed 66 measured coefficients by 20 μV/K in the median, and nine in ten by under 70."}, "notes": ["BoltzTraP2 interpolated the bands from 623 k-points that symmetry leaves distinct, and misses further points near the edges by about 1 meV.", "Each mass is that of one parabolic band with as many holes and the same conductivity or Seebeck coefficient. Those are of the holes alone, and count the undoped crystal's own among them.", "The values without an axis are for grains of all orientations side by side. In so low a symmetry the axes are the conductivity's principal ones, which are found anew at each doping and temperature.", "While one sign of carrier conducts, the coefficient depends on how the relaxation time changes with energy, and not on its length. The second set of values has scattering in proportion to the density of states, which in doped crystals missed measurements by more, nearly always falling short, and sometimes had the wrong sign.", "Doping only moves the Fermi level in the static crystal's bands, which is crude at 10²¹ per cm³. Phonon drag and polarons are left out, and whether the crystal can be so doped or so heated isn't calculated."], "caution": "Some of these results are doubtful; see the notes after them.", "structure": {"cell": {"a": 5.358, "b": 2.974, "c": 6.131, "beta": 90.84}, "sites": [["Ru", "1a", 0, 0, 0], ["Ru", "1b", 0.482, 0.5, 0.4851], ["As", "1a", 0.1577, 0, 0.6285], ["As", "1a", 0.8163, 0, 0.3608], ["As", "1b", 0.6494, 0.5, 0.8681], ["P", "1b", 0.3142, 0.5, 0.1279]], "relaxed_in": "r²SCAN", "starting_structure": "a calculated one from the Open Quantum Materials Database"}, "values": {"net_doping_per_cm3": [1e+18, 1e+19, 1e+20, 1e+21], "seebeck_coefficient_microvolt_per_K": {"300 K": [408, 223, 90, 59], "600 K": [541, 348, 186, 108], "900 K": [504, 451, 274, 151]}, "seebeck_coefficient_with_scattering_by_density_of_states_microvolt_per_K": {"300 K": [329, 150, 38, -10], "600 K": [439, 246, 80, -22], "900 K": [439, 320, 137, 2]}, "seebeck_coefficient_by_axis_microvolt_per_K": {"best conducting": {"300 K": [414, 229, 91, 53], "600 K": [542, 348, 181, 99], "900 K": [559, 444, 264, 142]}, "second": {"300 K": [402, 216, 85, 53], "600 K": [531, 338, 178, 108], "900 K": [437, 443, 268, 154]}, "third": {"300 K": [403, 219, 93, 76], "600 K": [557, 365, 212, 128], "900 K": [469, 482, 306, 165]}}, "conductivity_over_relaxation_time_1e18_per_ohm_m_s": {"300 K": [0.1, 1.0, 9.7, 56], "600 K": [0.091, 0.9, 8.2, 51], "900 K": [0.091, 0.69, 6.4, 45]}, "conductivity_over_relaxation_time_by_axis_1e18_per_ohm_m_s": {"best conducting": {"300 K": [0.16, 1.6, 16, 84], "600 K": [0.14, 1.4, 13, 76], "900 K": [0.13, 1.1, 9.8, 66]}, "second": {"300 K": [0.1, 0.98, 8.4, 44], "600 K": [0.082, 0.8, 7.0, 41], "900 K": [0.082, 0.59, 5.4, 37]}, "third": {"300 K": [0.054, 0.53, 4.8, 40], "600 K": [0.048, 0.48, 4.4, 37], "900 K": [0.057, 0.41, 3.9, 33]}}, "undoped_seebeck_coefficient_microvolt_per_K": {"600 K": 306, "900 K": 174}, "undoped_seebeck_coefficient_with_scattering_by_density_of_states_microvolt_per_K": {"600 K": 529, "900 K": 281}, "undoped_seebeck_coefficient_by_axis_microvolt_per_K": {"best conducting": {"600 K": 493, "900 K": 322}, "second": {"600 K": 143, "900 K": 20}, "third": {"600 K": 172, "900 K": 132}}, "undoped_conductivity_over_relaxation_time_1e18_per_ohm_m_s": {"600 K": 0.0018, "900 K": 0.054}, "undoped_conductivity_over_relaxation_time_by_axis_1e18_per_ohm_m_s": {"best conducting": {"600 K": 0.0024, "900 K": 0.069}, "second": {"600 K": 0.0018, "900 K": 0.056}, "third": {"600 K": 0.0011, "900 K": 0.038}}, "undoped_carriers_of_each_sign_per_cm3": {"600 K": 1.3e+16, "900 K": 4.9e+17}, "fermi_level_below_the_valence_band_top_eV": {"300 K": [-0.05, 0.02, 0.14, 0.33], "600 K": [-0.17, -0.05, 0.1, 0.3], "900 K": [-0.33, -0.17, 0.02, 0.25]}, "conductivity_mass_in_electron_masses": {"300 K": [0.27, 0.27, 0.29, 0.5], "600 K": [0.31, 0.31, 0.34, 0.55], "900 K": [0.41, 0.41, 0.44, 0.63]}, "seebeck_mass_in_electron_masses": {"300 K": [0.51, 0.54, 0.68, 2.0], "600 K": [0.72, 0.74, 0.91, 2.0], "900 K": [1.1, 1.1, 1.3, 2.0]}, "highest_power_factor_over_relaxation_time_1e10_W_per_m_K2_s": {"300 K": 19, "600 K": 60, "900 K": 100}, "doping_at_that_power_factor_per_cm3": {"300 K": 1e+21, "600 K": 1e+21, "900 K": 1e+21}, "seebeck_coefficient_at_that_power_factor_microvolt_per_K": {"300 K": 59, "600 K": 108, "900 K": 151}, "with_a_coefficient_of_at_least_100_microvolt_per_K": {"highest_power_factor_over_relaxation_time_1e10_W_per_m_K2_s": {"300 K": 7.7}, "doping_at_that_power_factor_per_cm3": {"300 K": 8e+19}, "seebeck_coefficient_at_that_power_factor_microvolt_per_K": {"300 K": 101}}, "gap_of_these_bands_eV": 0.84}, "ground_state": {"method": "r²SCAN", "program": "dft", "energy_above_hull_meV_per_atom": 12, "magnetic_order": "none"}, "notes_on_the_results": {"notes": ["The bands are r²SCAN's, corrected by a fit to HSE06's own levels at 79 k-points. Near the edges the fit misses a point that is left out of it by about 9 meV, on average.", "The bands have a gap of 0.84 eV, against a gap of 0.48 eV in r²SCAN with spin–orbit coupling. HSE06 was made self-consistent on a thin k-mesh, which can widen a narrow gap by about 0.05 eV.", "Within 0.3 eV of their top, the valence bands have maxima at a point near k = (0.5, 0.15, −0.5) (2 valleys), at the zone-boundary point k = (0, 0.5, 0.5) (one valley, 0.07 eV lower), at a point near k = (0, 0.19, 0.5) (2 valleys, in one spin–orbit branch, 0.23 eV lower), at a point near k = (0.5, 0.15, −0.5) (2 valleys, in one spin–orbit branch, 0.23 eV lower) and further off at other points. Here k is in the reciprocal axes of the conventional cell. Valleys with a barrier of under 15 meV between them count as one. Where the coupling parts the spins, a valley that is named for a point may lie beside it.", "The undoped crystal's own electrons and holes change the coefficient by 10 μV/K or more up to 10¹⁸ per cm³ at 900 K, and the second set's often at heavier doping and lower temperature too. Those values hang on the gap, and on giving electrons and holes the same relaxation time.", "The undoped values hang on the gap, and the coefficient above all on the assumption that electrons and holes have the same relaxation time. At 600 K they hold only for a perfect crystal, since a real one's defects can outnumber so few carriers. At 300 K the gap is too wide for the sums to give them.", "The highest power factor is sought among the dopings of 10¹⁷ to 10²¹ per cm³ that give the coefficient the carriers' own sign, and leave the Fermi level within 0.5 eV of the gap. At 300, 600 and 900 K it is still rising at one of those limits. At 300 K its coefficient is under 100 μV/K in size, so the carriers' own conduction of heat would leave a poor thermoelectric.", "The remaining notes are on the crystal's structure and ground state.", "In r²SCAN, a gap as narrow as this crystal's is often half the real one, or less."]}, "run_times": {"this_property": ["r²SCAN+SOC single point with band energies, 8 runs (6 atoms, 192 k-points): from 8 s (bands at 36 k-points) to 66 s (bands at 105 k-points) on 16 vCPUs, summing to 3.3 min.", "Gaussian-process model of a hybrid's correction to the bands, 4 runs: 2 to 3 s each on 4 vCPUs (AMD EPYC), summing to 11 s.", "HSE06+SOC single point with band energies, 3 runs (6 atoms, 48 k-points, light settings): from 62 s (bands at 19 k-points) to 2.0 min (bands at 23 k-points) on 16 vCPUs, summing to 4.3 min.", "BoltzTraP2, band interpolation and Boltzmann transport (6 atoms, 12 bands, 623 irreducible k-points): 10 s on 4 vCPUs (AMD EPYC).", "BoltzTraP2, band interpolation and search for valleys (6 atoms, 12 bands, 623 irreducible k-points): 6 s on 4 vCPUs (AMD EPYC).", "Together these used 2.0 vCPU-hours."]}}